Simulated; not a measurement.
{"formula": "BaCaMgAs2", "space_group": "Cmc2_1", "property": "refractive index and optical absorption", "method": {"name": "r²SCAN+rVV10 by independent particles, moved to HSE06's gap, without excitons, local fields, phonons or spin–orbit coupling", "program": "dft", "known_error": "In our tests on 54 crystals with direct gaps over 1.2 eV, it missed the refractive index measured below the gap by 3% on average, while Abbe numbers were about a quarter too high, and absorption near the edge was often only half the measured."}, "notes": ["The onsets share the error of HSE06's gap. In our tests on 150 semiconductors to which it gave 1 to 4 eV, HSE06 missed the measured gap by 0.3 eV on average, and was up to about 1 eV too narrow in ionic ones.", "Coordinates of k are in the reciprocal axes of the conventional cell."], "caution": "Some of these results are doubtful; see the notes after them.", "structure": {"cell": {"a": 4.451, "b": 17.702, "c": 7.095}, "sites": [["Ba", "4a", 0, 0.1983, 0], ["Ca", "4a", 0, 0.0257, 0.2939], ["Mg", "4a", 0, 0.4071, 0.127], ["As", "4a", 0, 0.1631, 0.5312], ["As", "4a", 0, 0.4455, 0.5034]], "relaxed_in": "r²SCAN+rVV10", "starting_structure": "a calculated one from the Open Quantum Materials Database"}, "values": {"refractive_index_at_long_wavelengths": 2.84, "electronic_permittivity": 8.07, "refractive_index_at_589_nm": 3.4, "refractive_index_at_589_nm_by_polarisation": {"along a": 3.4, "along b": 3.49, "along c": 3.31}, "birefringence_at_long_wavelengths": 0.07, "birefringence_at_589_nm": 0.178, "abbe_number": null, "onset_of_direct_absorption_at_1_per_μm_eV": 1.91, "onset_above_band_gap_eV": 0.69, "onset_of_direct_absorption_at_10_per_μm_eV": 2.42, "direct_absorption_at_589_nm_per_μm": 1.9, "efficiency_of_an_ideal_solar_cell_0.5_μm_thick_by_direct_absorption_percent": 18.1}, "ground_state": {"method": "r²SCAN+rVV10", "program": "dft", "energy_above_hull_meV_per_atom": 0, "magnetic_order": "none"}, "notes_on_the_results": {"notes": ["Every transition is moved up by 0.27 eV, which makes the least direct gap 1.47 eV, as in HSE06. The band gap in HSE06 is 1.22 eV, and without phonons nothing is absorbed between the two.", "The transition across r²SCAN+rVV10's least direct gap, at the zone-boundary point k = (0, 1, 0), is weak: its Kane energy 2|p|²/m is 0.20 eV, as a mean over polarisations (0.00 along a, 0.00 along b and 0.60 along c). The first transition at that point whose mean Kane energy is 1 eV or more lies 0.91 eV higher.", "Direct absorption that is under 1 per μm, but can still matter in a thick piece, begins at the least direct gap of 1.47 eV.", "Some polarisation reaches 1 per μm at 1.50 eV, and at 1.97 eV all of them do, a spread of 0.47 eV. By axis, it is first reached at 1.97 eV along a, 1.88 eV along b and 1.50 eV along c. In between, the strongest absorption falls back to 0.93 per μm, at 1.85 eV.", "Up to 8 eV, the mean ε₂, smoothed, has a peak of 13 at 4.2 eV.", "Light of 589 nm lies above the direct gap, so the index there is the real part of a complex one, which we haven't tested and which can change fast with the wavelength. The mean index rises by 0.6177 from 656 to 486 nm, for an Abbe number of 3.9, which doesn't count, since the crystal absorbs at or near those wavelengths.", "Sunlight (AM1.5G) offers 38.9 mA/cm² above the band gap of 1.22 eV, of which a film 500 nm thick on a mirror, with no reflection at its front, absorbs 21.5 by direct transitions. With only the radiative loss of a perfect absorber with that gap, a film's efficiency would be 18.1%.", "The remaining notes are on the crystal's structure and ground state.", "At its size, the gap in r²SCAN+rVV10 is typically 20 to 40% too narrow, by our tests, and can be under half the real one."]}, "run_times": {"this_property": ["HSE06 single point with band energies (10 atoms, 48 k-points, bands at 1 k-point): 33 s on 16 vCPUs (AMD EPYC).", "r²SCAN+rVV10 single point with independent-particle optics, 2 runs (10 atoms, 144 k-points): 47 s (1 k-point for the optics, 36 empty bands) and 8.3 min (71 empty bands) on 4 vCPUs (AMD EPYC).", "Together these used 45 vCPU-minutes."]}}